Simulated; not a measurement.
{"formula": "KS2O3", "space_group": "Cc", "property": "point defect", "of": {"defect": "interstitial H"}, "method": {"name": "r²SCAN supercell at one k-point, searched from several starting structures in PBEsol, corrected for its size, and set against HSE06's band edges", "program": "VASP 6.6.1, with our DFT code for the band edges and the permittivity, and pydefect 0.10.1 for the correction", "known_error": "Hydrogen's levels were 0.07 eV from measured ones on average in eight semiconductors, though in wide gaps it came out deep where a shallow state is also seen; formation energies were 0.5 eV off for Schottky and Frenkel pairs, nearly all in halides, and a like calculation of neutral oxygen vacancies was 0.8 eV off."}, "notes": ["Only its likeliest places were calculated, so a lower one may have been missed. Only the nearest neighbours are listed, so longer bonds may be left out. HSE06 often makes so wide a gap too narrow, by a few tenths of an eV or, in the widest, by over 2 eV, so levels may lie further from one edge or both than is given, and one just inside the true gap may be missed. The edges' error also passes into the formation energies of charged states, and of those with a shallow or localised carrier.", "The remaining notes are on the crystal's structure and ground state.", "The gap in r²SCAN is typically 20 to 30% too narrow, by our tests."], "caution": "Some of these results are doubtful; see the notes after them.", "values": {"host_band_gap_eV": 5.11, "stable_charges": [1, 0, -1], "transition_levels": [{"charges": "+1/0", "above_valence_band_eV": 2.29, "below_conduction_band_eV": 2.82}, {"charges": "0/-1", "above_valence_band_eV": 2.6, "below_conduction_band_eV": 2.51}], "formation_energy_with_fermi_level_at_valence_band_top_eV": {"+1": -0.91, "0": 1.38, "-1": 3.99}, "formation_energy_with_fermi_level_in_mid_gap_eV": 1.38, "growth_for_these_energies": {"favours_the_defect": "most", "chemical_potentials_from_elements_at_0_K_eV": {"H": -0.81}, "in_equilibrium_with": ["the phases into which the crystal would decompose, in its place", "elemental S", "solid K₂SO₄ from the Materials Project", "solid K₂S₂O₇ from the Materials Project", "solid K₃HS₂O₈ from the Materials Project"]}, "unpaired_electrons": {"+1": 0, "0": 1, "-1": 0}, "capture_of_a_carrier": {"charge_before": -1, "captures": "hole", "zero_phonon_line_eV": 2.61, "relaxation_energy_eV": 0.78, "mean_phonon_energy_meV": 61, "huang_rhys_factor": 12.8, "classical_barrier_to_nonradiative_capture_eV": 1.07, "emission_peak_if_radiative_eV": 1.83, "emission_width_at_300_K_eV": 0.56}}, "structure": {"cell": {"a": 22.225, "b": 8.005, "c": 10.137, "beta": 102.48}, "sites": [["K", "4a", 0, 0.0725, 0], ["K", "4a", 0.1551, 0.4118, 0.0613], ["K", "4a", 0.2053, 0.1151, 0.6763], ["K", "4a", 0.2918, 0.3453, 0.3906], ["S", "4a", 0.0099, 0.4468, 0.1759], ["S", "4a", 0.0319, 0.3104, 0.3458], ["S", "4a", 0.0551, 0.3165, 0.7326], ["S", "4a", 0.1188, 0.1941, 0.3451], ["S", "4a", 0.2727, 0.1699, 0.0069], ["S", "4a", 0.3639, 0.3707, 0.7187], ["S", "4a", 0.3688, 0.2108, 0.023], ["S", "4a", 0.3783, 0.1429, 0.8372], ["O", "4a", 0.0136, 0.1993, 0.6497], ["O", "4a", 0.0585, 0.3012, 0.877], ["O", "4a", 0.1153, 0.3315, 0.6979], ["O", "4a", 0.1162, 0.058, 0.4388], ["O", "4a", 0.1179, 0.1438, 0.2062], ["O", "4a", 0.1674, 0.3167, 0.3959], ["O", "4a", 0.2405, 0.299, 0.9168], ["O", "4a", 0.2595, 0.0012, 0.9537], ["O", "4a", 0.2656, 0.1891, 0.1463], ["O", "4a", 0.2972, 0.3908, 0.6711], ["O", "4a", 0.3917, 0.5041, 0.8089], ["O", "4a", 0.395, 0.3293, 0.6102]], "relaxed_in": "r²SCAN", "starting_structure": "a measured one from the Crystallography Open Database"}, "ground_state": {"method": "r²SCAN", "program": "our DFT code", "energy_above_hull_meV_per_atom": 39, "magnetic_order": "none"}, "notes_on_the_results": {"notes": ["Charges from +1 to −1 were calculated, in a supercell of 96 atoms whose images lie 11.8 Å apart. There, at one mean-value k-point, away from Γ, VASP relaxed 13 defect structures with PBEsol, and then, with r²SCAN, the best at each charge that the defect held. A relaxation stops, often at its first step in the second functional, once it is predicted to gain under 4 meV more in the first or 8 meV in the second, and that gain is counted. One that runs out of steps may have up to 50 meV left. The size correction (after Kumagai and Oba) uses a static permittivity taken as 5.4 to 6.0 by axis. In our DFT code's perturbation theory with r²SCAN a polar vibration is too near zero in frequency to fix the permittivity, and that vibration is taken as real and very soft.", "Aligned by the mean electrostatic potential, HSE06's valence-band top lies 0.55 eV below r²SCAN's, and its conduction-band bottom 0.39 eV above r²SCAN's, whose gap is 4.18 eV with the supercell's settings. Unless it is said below, a deep level stays put while those edges move, so its depth changes by that edge's shift.", "At a charge of +1, it has 1 O at 1.10 Å. At a charge of 0, with one unpaired electron and 88% of the atoms' spin on two S, it has 1 S at 1.36 Å, and one S atom has moved 1.3 Å away from it. At a charge of −1, it has 1 S at 1.38 Å, and one S atom has moved 1.2 Å away from it.", "These energies put the crystal 39 meV per atom above its competing phases of other formulas, so it is taken as level with them, which narrows the chemical potentials' range or fixes them. From H₂ gas at 1000 K and 1 bar, whatever else that would form, H⁺ costs −1.01 eV with the Fermi level at the valence-band top.", "At a charge of −1 the defect can capture a hole from the valence-band top, which frees 2.61 eV. The atoms then move, by 3.8 amu^½ Å in mass-weighted distance, and give 0.78 eV to phonons, so the emission peaks at 1.83 eV. Of that relaxation, 0.34 eV is the correction for the cell's size, mostly for the ions' polarisation beyond it. The motion and its forces are only those within the cell. By the forces that set off that motion, the phonons' mean energy is 61 meV, and so the Huang–Rhys factor is 13. That makes the band 0.51 eV wide at half its height in the cold, and 0.56 eV at 300 K. The two states' parabolas cross 1.1 eV up, which is the classical barrier to capture without light. Any error in HSE06's gap passes into these energies. Stiff modes rule the phonons' mean energy, so the Huang–Rhys factor is a lower bound. The hole is taken from its band's edge, though by this method it first traps itself in this crystal, by 0.98 eV, which would lower the zero-phonon line by as much. In our tests in GaN, this method's emission peaks were 0.15 to 0.9 eV too low.", "H₂ and O₂ are taken as no richer than at 1000 K and 1 bar, and all else is at 0 K. Steam and hydrogen's other gaseous compounds are counted only as solids at 0 K, so in a crystal that hydrogen reduces easily the true formation energy is higher. With the Fermi level less than 0.91 eV above the valence-band top, or less than 1.13 eV below the conduction-band bottom, its energy is below zero, so it would form until it had pushed the Fermi level back."]}, "run_times": {"this_property": ["Our DFT code, r²SCAN single point (48 atoms, 15 k-points): 39 s on 4 vCPUs (Intel Xeon 6975P-C).", "Our DFT code, HSE06 single point with band energies (48 atoms, 9 k-points, bands at 2 k-points): 4.8 min on 32 vCPUs (Intel Xeon).", "Our DFT code, r²SCAN single point with band energies (48 atoms, 30 k-points, bands at 4 k-points): 99 s on 4 vCPUs (Intel Xeon Platinum 8259CL).", "Our DFT code, r²SCAN DFPT Γ-point phonons, permittivity and Born charges with their ground state (48 atoms, 15 k-points, further k-points of its own for the field's response): 10 s on one H100 GPU.", "pydefect, finite-size charge corrections, 14 runs: 2 to 3 s each on 4 vCPUs (AMD EPYC), summing to 38 s.", "Its runs, timed or not, include those on the perfect crystal, and any on an element, but not those behind its hull of competing phases."]}}